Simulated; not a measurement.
{"formula": "Zn3TeS2", "space_group": "Cc", "property": "Pockels effect", "method": {"name": "r²SCAN perturbation theory for χ⁽²⁾, the Raman tensors, the Born charges and the vibrations at Γ, in a clamped cell at 0 K and at low optical frequency", "program": "The DFT code, with our own scripts for combining those by Veithen, Gonze and Ghosez's formula", "known_error": "In our tests on ten bulk crystals with gaps over 1.5 eV in r²SCAN, a main entry was typically 16% from the measured one and 0.6 to 1.3 times it, but three or four times off against films of AlN and GaN, and other entries were rougher."}, "notes": ["r is in Voigt's notation, with x along a, y along b and z normal to both. Symmetry gives the entries that aren't listed, and all change sign in the inverted crystal.", "Each largest value is over all polarisations of the light and directions of the field. The field's sense, which isn't given, is the one that makes r positive, and its parts' signs follow that.", "A field E changes the refractive index n by −n³rE/2.", "The electrons' and the ions' parts are given for the six largest entries only.", "The values leave out spin–orbit coupling.", "The remaining notes are on the crystal's structure and ground state.", "The gap in r²SCAN is typically 20 to 30% too narrow, by our tests."], "structure": {"cell": {"a": 6.892, "b": 11.947, "c": 6.883, "beta": 109.35}, "sites": [["Zn", "4a", 0, 0.0813, 0], ["Zn", "4a", 0.0364, 0.2355, 0.5024], ["Zn", "4a", 0.0448, 0.3992, 0.0326], ["Te", "4a", 0.4021, 0.0859, 0.1348], ["S", "4a", 0.4005, 0.2568, 0.6369], ["S", "4a", 0.4021, 0.4171, 0.1359]], "relaxed_in": "r²SCAN", "starting_structure": "a calculated one from the Alexandria database"}, "values": {"largest_r_pm_per_V": 2.68, "largest_n3r_pm_per_V": 43.0, "largest_n3r_over_the_permittivity_along_the_field_pm_per_V": 4.45, "of_the_largest_r": {"light_polarised": "along z", "field": "at θ = 1° from z and φ = 0° from x", "electrons_part_pm_per_V": 2.2, "ions_part_pm_per_V": 0.48, "clamped_permittivity_along_the_field": 9.65, "vibrations_that_give_most": [{"frequency_cm-1": 258, "part_pm_per_V": 0.38, "kinetic_energy": "76% on S and 23% on Zn"}, {"frequency_cm-1": 191, "part_pm_per_V": -0.25, "kinetic_energy": "67% on Zn and 33% on Te"}, {"frequency_cm-1": 182, "part_pm_per_V": 0.18, "kinetic_energy": "62% on Zn and 37% on Te"}]}, "r_pm_per_V": {"r33": 2.68, "r11": -1.79, "r62": 1.78, "r21": 1.77, "r42": -1.34, "r51": -1.26, "r23": -1.25, "r13": -1.2, "r31": 0.05, "r53": 0.01}, "electrons_parts_pm_per_V": {"r33": 2.2, "r11": -1.47, "r62": 1.55, "r21": 1.56, "r42": -1.11, "r51": -1.07}, "ions_parts_pm_per_V": {"r33": 0.48, "r11": -0.32, "r62": 0.23, "r21": 0.21, "r42": -0.23, "r51": -0.2}, "refractive_indices_for_light_polarised": {"at θ = 55° from z and φ = 0° from x": 2.511, "along b": 2.516, "at θ = 35° from z and φ = 180° from x": 2.527}}, "ground_state": {"method": "r²SCAN", "program": "dft", "energy_above_hull_meV_per_atom": 42, "magnetic_order": "none"}, "notes_on_the_results": {"notes": ["The electrons' response keeps r²SCAN's own gap, which is about 2.0 eV on its k-mesh, though a mesh can miss the band edges. The cell is clamped, as above its acoustic resonances, so the part that a piezoelectric strain adds is left out.", "The product n³r is largest for about the same light and field as r.", "The ratio of n³r to the clamped permittivity along the field is largest for about the same light and field as r."]}, "run_times": {"this_property": ["r²SCAN DFPT Raman tensors and χ⁽²⁾ with their ground state (12 atoms, 4×4×4 k-mesh, 6×6×6 k-mesh for the density and further k-points of its own for the field's response): 8.4 min on 16 vCPUs (AMD EPYC).", "r²SCAN DFPT Γ-point phonons, permittivity and Born charges with their ground state (12 atoms, 4×4×4 k-mesh, further k-points of its own for the field's response): 1.8 min on 16 vCPUs (AMD EPYC).", "Together these used 2.7 vCPU-hours."]}}